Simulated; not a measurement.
{"property": "binding energies and charge levels of a defect pair", "host": "zinc-blende GaAs", "formula": "GaAs", "space_group": "F-43m", "defect": "Cu on a site of Ga next to Se on a site of As", "symbol": "Cu_Ga–Se_As", "method": "The defects' values and the gaps are calculated by DFT, and not measured. The main ones are the hybrid HSE06's, with r²SCAN's beside them where those were obtained. The program is the DFT code (and for some runs version 0.2.0), a plane-wave PAW code, at 420 eV, with one mean-value k-point in each supercell. In every functional the cell is held at r²SCAN's lattice, and the host's sites and the distances between them are r²SCAN's. At each charge r²SCAN relaxed many starts in the small cell (sites, bonds made or broken, spins and random moves), and the best of those in the main cell. HSE06 then relaxed the best few at the charges that might be stable, with further starts where a carrier might settle on one atom. In the main cell the lowest states' energies add r²SCAN's change from that k-point to a 2×2×2 mesh. Charged cells have Kumagai and Oba's correction (Phys. Rev. B 89, 195205), by our own code, with the static permittivity. Band edges are the perfect crystal's in the same functional, a hybrid's from a coarse mesh plus r²SCAN's change to a fine one, and they aren't shifted to the measured gap. As a check of the size, r²SCAN's lowest structures were relaxed again in the large cell. There is no spin–orbit coupling, dispersion term or vibrational energy. Each run's spin is collinear and fixed. Open shells with no net spin were tried only on dangling bonds in a covalent crystal, or where some moments had turned over by themselves. Holes on separate anions were mostly tried only with parallel spins, so their net spin is undecided.", "known_error": "Against 60 measured levels of pairs, most of them in Si and none a deep one in an oxide, this method's HSE06 missed by 0.09 eV on average and by at most 0.42, so close levels or spins may be in the wrong order, and 14 of the 60 came out metastable or at or beyond a band's edge. Against 18 measured binding energies HSE06 missed by 0.21 eV on average and by at most 0.74, nearly always binding too strongly. Other functionals' values weren't checked against measurements. Levels in wide-gap oxides and nitrides are probably less sure, since they move with the share of exact exchange. The large cell moved about 95% of r²SCAN's levels and bindings by 0.09 eV or less, though it tends to move a layered host's further. Searching 61 defects again, with three times the random moves, found a lower state in HSE06 for 5 of them, by 0.2 to 0.5 eV, and at 7 of 183 stable charges.", "definitions": "The two parts are nearest neighbours of their kinds of site, and an interstitial lies beside its partner or on an atom beside it. A binding energy is the separate parts' energy less the pair's, so it's positive where they attract. At a fixed charge the parts share it in the cheapest way that their counted states allow, which may leave a hole (h⁺) or an electron (e⁻) to the crystal. At a given Fermi level each has its own stable charge, and electrons come and go at that level. A neutral defect is the lowest of its neutral state and its charged ones with their carriers given to the crystal, at the band's edge or self-trapped. Each charge has the lowest sites, shape and spin that were found for it, so a level may join states on unlike sites. Levels are thermodynamic. Stable charges, structures and unlabelled values are HSE06's. A level at or just beyond an edge is of a localised state, and may lie inside the real gap, above all where HSE06's is too narrow. Another functional's values are for the same charges, from its own valence band, and may lie outside its own gap. They're left out where no such state was obtained in it, or its lowest isn't counted. A state isn't counted if a carrier has over 30% of its weight spread on the far half of the atoms, so shallow, hydrogen-like levels are missing, and such a donor or acceptor shows as charged across the gap. Nor is one in which the host breaks down at an extreme charge, by joining its anions with more holes than the parts bring or by further atoms leaving their sites, though most that have a milder charge's shape do count, as do most pairs with v_O at +2. Such states weren't searched in full. A state's energy is its cell's less the perfect cell's, with its electrons exchanged at the valence band's top and no reservoir for its atoms. Its nearest atoms are in Å from its middle. An atom's moment is the spin in its share of the cell, which can be a neighbour's dangling bond's. A small v is a vacancy.", "notes_with_values_in_HSE06_unless_they_name_another_method": [], "band_gap_eV": {"HSE06": 1.35, "r2SCAN": 0.96}, "binding_energies": {"at_fixed_charge": [{"reaction": "Cu_Ga(-1) + Se_As(+1) → Cu_Ga–Se_As(0)", "binding_eV": {"HSE06": 0.64, "r2SCAN": 0.6, "r2SCAN_in_the_large_cell": 0.61}}, {"reaction": "Cu_Ga(-2) + Se_As(+1) → Cu_Ga–Se_As(-1)", "binding_eV": {"HSE06": 0.9, "r2SCAN": 0.84, "r2SCAN_in_the_large_cell": 0.83}}], "by_fermi_level_in_HSE06": [{"fermi_level": "the valence band's top", "reaction": "Cu_Ga(0) + Se_As(+1) + e⁻ → Cu_Ga–Se_As(0)", "binding_eV": {"HSE06": 0.47}}, {"fermi_level": "mid-gap", "reaction": "Cu_Ga(-2) + Se_As(+1) → Cu_Ga–Se_As(-1)", "binding_eV": {"HSE06": 0.9}}, {"fermi_level": "the conduction band's bottom", "reaction": "Cu_Ga(-2) + Se_As(+1) → Cu_Ga–Se_As(-1)", "binding_eV": {"HSE06": 0.9}}], "between_neutral_defects_in_HSE06": {"binding_eV": {"HSE06": 1.81}, "with_their_carriers_in_the_crystal": ["Se_As(+1)"]}, "further_apart_in_r2SCAN": {"charge": -1, "about": "Some pairings beyond nearest neighbours, on the nearest pair's kinds of site, each relaxed once at its spin, with no search. A negative energy means that it's bound more strongly.", "pairings": [{"sites_apart_Å": 4.7, "energy_above_the_nearest_pair_eV": {"r2SCAN": 0.36}}]}}, "stable_charges_in_HSE06": [0, -1], "charge_transition_levels": [{"transition": "(0/-1)", "above_valence_band_eV": {"HSE06": 0.23, "r2SCAN": 0.19, "r2SCAN_in_the_large_cell": 0.2}, "below_conduction_band_in_HSE06_eV": 1.12}], "parts_alone": {"Cu_Ga": {"stable_charges_in_HSE06": [0, -1, -2], "charge_transition_levels": [{"transition": "(0/-1)", "above_valence_band_eV": {"HSE06": 0.18, "r2SCAN": 0.16, "r2SCAN_in_the_large_cell": 0.14}, "below_conduction_band_in_HSE06_eV": 1.17}, {"transition": "(-1/-2)", "above_valence_band_eV": {"HSE06": 0.49, "r2SCAN": 0.42, "r2SCAN_in_the_large_cell": 0.42}, "below_conduction_band_in_HSE06_eV": 0.86}]}, "Se_As": {"stable_charges_in_HSE06": [1], "charge_transition_levels": []}}, "states": [{"method": "HSE06", "charge": 1, "stable_for_fermi_levels_eV": null, "net_spin_μB": 0, "structure": "One Cu lies on a 4-fold site of Ga, with 3 As at 2.36 to 2.41 Å and 1 Se at 2.48 Å. One Se lies on a 4-fold site of As, with 1 Cu at 2.48 Å and 3 Ga at 2.51 Å. Those two atoms are 2.48 Å apart.", "energy_eV": {"HSE06": -3452.864}, "of_which_Kumagai_Oba_correction_eV": 0.043}, {"method": "HSE06, with r²SCAN's change to the finer mesh in its energy", "charge": 0, "stable_for_fermi_levels_eV": [0.0, 0.23], "net_spin_μB": 1, "structure": "One Cu lies on a 4-fold site of Ga, with 3 As at 2.37 to 2.39 Å and 1 Se at 2.48 Å. One Se lies on a 4-fold site of As, with 1 Cu at 2.48 Å and 3 Ga at 2.50 to 2.51 Å. Those two atoms are 2.48 Å apart. Its largest moments, in μB, are 0.21 on Cu, 0.17 on As and 0.16 on As.", "energy_eV": {"HSE06": -3452.888}, "of_which_Kumagai_Oba_correction_eV": 0, "nearest_atoms": ["Cu -0.72 0.72 0.71", "Se 0.72 -0.72 -0.71", "As -2.08 2.09 -0.66", "As -2.05 -0.64 2.14", "As 0.64 2.05 2.14", "Ga 2.16 -2.16 0.74", "Ga 2.16 0.73 -2.16", "Ga -0.73 -2.16 -2.16"]}, {"method": "HSE06, with r²SCAN's change to the finer mesh in its energy", "charge": -1, "stable_for_fermi_levels_eV": [0.23, 1.35], "net_spin_μB": 0, "structure": "One Cu lies on a 4-fold site of Ga, with 3 As at 2.36 Å and 1 Se at 2.47 Å. One Se lies on a 4-fold site of As, with 1 Cu at 2.47 Å and 3 Ga at 2.49 to 2.50 Å. Those two atoms are 2.47 Å apart.", "energy_eV": {"HSE06": -3452.655}, "of_which_Kumagai_Oba_correction_eV": 0.09, "nearest_atoms": ["Cu -0.71 0.71 0.71", "Se 0.71 -0.71 -0.71", "As 0.66 2.08 2.07", "As -2.08 -0.66 2.07", "As -2.07 2.07 -0.66", "Ga 2.15 -2.15 0.73", "Ga 2.15 0.73 -2.15", "Ga -0.73 -2.15 -2.15"]}], "search": {"charges_tried": [-3, -2, -1, 0, 1, 2, 3], "r2SCAN_relaxations_in_the_small_cell": 279, "r2SCAN_relaxations_in_the_main_cell": 15, "HSE06_relaxations": 4}, "host_crystal": {"lattice": "relaxed in r²SCAN", "primitive_cell_Å": ["2.8335 -2.8335 0.0000", "-2.8335 0.0000 -2.8333", "2.8335 2.8335 0.0000"], "atoms_Å": ["Ga 0.0000 0.0000 0.0000", "As 1.4167 -1.4167 -1.4167"], "static_permittivity_in_r2SCAN_xx_yy_zz": [13.6, 13.6, 13.6], "supercells": {"small": {"atoms": 64, "nearest_image_Å": 11.3}, "main": {"atoms": 216, "nearest_image_Å": 17.0, "matrix": [[3, 6, 3], [3, 0, 3], [3, 0, -3]], "k_point": [0.23, -0.23, -0.25]}, "large": {"atoms": 440, "nearest_image_Å": 23.7}}}, "run_times": ["search of many r²SCAN relaxations, four at a time, in the small cell, 11 runs (64 atoms): 1,084 to 2,109 s each on 16 vCPUs (AMD EPYC, Intel Xeon).", "r²SCAN relaxation, in the main cell: 72 s on 32 vCPUs (AMD EPYC).", "r²SCAN relaxation, in the main cell, 16 runs: 7 to 19 s each on one H100.", "HSE06 band edges, in the primitive cell (2 atoms): 15 s on 32 vCPUs (AMD EPYC).", "r²SCAN band edges, in the primitive cell, 2 runs (2 atoms): 6 to 25 s each on 32 vCPUs (AMD EPYC).", "HSE06 relaxation, in the main cell, 5 runs: 16 to 47 s each on one H100.", "r²SCAN single point, in the main cell on 2×2×2 k-points: 273 s on 32 vCPUs (AMD EPYC).", "r²SCAN single point, in the main cell on 2×2×2 k-points, 12 runs: 12 to 22 s each on one H100.", "r²SCAN single point, in the main cell, 4 runs: 6 to 9 s each on one H100.", "r²SCAN relaxation, in the large cell, 4 runs: 14 to 51 s each on one H100."]}